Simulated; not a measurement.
{"material": "TiN(001) on ZrO₂(111) (baddeleyite structure)", "family": "metal films on oxides and halides", "design": {"metal": "TiN(001)", "substrate": "ZrO2(111)"}, "interface": "TiN(001) on ZrO₂(111) (baddeleyite structure)", "metal_structure": "rock salt", "model": "A clean film on a clean face, at 0 K. It is strained to a common cell with at least six of its atoms to a layer, and never to a smaller one or a multiple of that, even where the two lattices match, so it usually meets the face at many different sites. The work of adhesion is the work to part them, or twice the metal's surface energy if that is less. The contact angle follows from it by the Young–Dupré equation.", "method": "r²SCAN+rVV10 with PAW at 450 eV, in the DFT code. The learned potential PET-MAD searched for the face's reconstruction and the film's placing, and DFT relaxed the lowest that it found, with the ceramic's lower half held and the film's outer layers rigid. There is no dipole correction. Each material's crystal and surface energy, and an insulator's band edges, were calculated once beforehand, and aren't among this design's timed runs.", "check_against_measurements": {"summary": "The work of adhesion was compared with published wetting, mostly read at second hand (Harding 1970, Ogino 1973, Li 1992, Gladkikh 2015, and others). Nearly all is of liquid drops, whose works were divided by 0.78, the median ratio of the liquids' measured tensions to the calculated surface energies. On 46 pairs, changes were 0.73 J/m² off, against 0.84 for predicting none, but changes of substrate alone were no better than predicting none, and Fe, Co and Ni on silica came out about 1 J/m² too low. So the least change is supported only for a change of metal. A single contact angle, fitted to all pairs, does better, at 0.60. Pairs that reacted in the laboratory were left out, though some are allowed here, such as Ti on MgO. The angle was not scored, and the height and the barrier are unchecked. Three pairs that were found later, on Y₂O₃ and BaTiO₃, were missed by 0.4 to 0.6 J/m², and leave those figures nearly as they are. Only 16 of the listed crystals were compared, so the rest are unchecked, as are films of Sb, Bi and compounds.", "properties": {"work of adhesion": {"bar": "missed, with an error in a change of 0.73 J/m² where at most 0.45 was allowed, and 73% of signs right where 80% were needed", "least_change_taken_as_resolved": "0.8 J/m²"}}, "failed": {"a work of adhesion's change between two substrates": "an error in a change of 0.68 J/m², against a bar of 0.45 and 0.60 for predicting no change"}}, "known_limit": "The work to part is the strained film's, while the metal's surface energy is the unstrained one. The contact angle, the cap on the work of adhesion and any interface energy therefore mix the two, and may be biased where the strain changes the film's area by over 5%, as it does in this cell. The size of that bias wasn't calculated.", "warnings": ["A barrier below about 1 eV may be no barrier at all, since r²SCAN's Fermi level stops near its own conduction edge, which lies up to 0.8 eV below HSE06's.", "The film is perfectly ordered, and none of its elements is let gather at a face. Its contact angle is only formal."], "work_of_adhesion_J_per_m2": 0.85, "work_to_part_J_per_m2": 0.85, "work_to_part_before_sides_relax_J_per_m2": 1.42, "work_to_part_by_PET_MAD_J_per_m2": 0.42, "given_back_as_sides_relax_J_per_m2": {"film": 0.32, "ceramic": 0.25}, "contact_angle_degrees": 121, "metal_surface_energy_J_per_m2": 1.78, "ceramic_surface_energy_mean_of_both_faces_J_per_m2": 1.57, "first_layer_above_highest_ceramic_atom_angstrom": 1.93, "first_layer_to_nearest_ceramic_atom": {"N–O": {"least_angstrom": 2.56, "mean_angstrom": 2.77, "film_atoms": 12, "film_atoms_near_the_least": 10, "near_means_within_angstrom": 0.35}, "N–Zr": {"least_angstrom": 2.76, "mean_angstrom": 3.36, "film_atoms": 12, "film_atoms_near_the_least": 3, "near_means_within_angstrom": 0.35}, "Ti–O": {"least_angstrom": 2.02, "mean_angstrom": 2.68, "film_atoms": 12, "film_atoms_near_the_least": 6, "near_means_within_angstrom": 0.35}, "Ti–Zr": {"least_angstrom": 3.21, "mean_angstrom": 3.44, "film_atoms": 12, "film_atoms_near_the_least": 9, "near_means_within_angstrom": 0.35}}, "in_the_top_angstrom_of_a_cell_of_the_bare_face": "4 O and 1 Zr", "area_angstrom2": 98.8, "film_principal_strains": [-0.016, -0.0623], "angle_as_laid_between_film_shortest_in_plane_bond_and_face_shortest_repeat_degrees": 32.8, "k_mesh": [3, 2, 1], "electron_barrier_with_HSE06_edges_eV": 0.7, "ceramic_HSE06_gap_on_its_mesh_eV": 5.23, "barrier_range_over_the_middle_atoms_eV": 1.03, "barrier_definition": "The bulk's HSE06 conduction edge, lined up on the electrostatic potential at the slab's middle atoms, less the slab's r²SCAN+rVV10 Fermi level. The range is the span of those atoms' line-ups. That span is between single sites of a thin, relaxed slab, and isn't the mean's error. In 173 test designs the innermost atoms alone moved the mean by at most about 0.25 eV.", "bulk_HSE06_and_r2SCAN_edges_seconds_on_16_CPUs": 103, "crystals": ["ZrO₂ is indexed in P21/c, with a = 5.131 Å, b = 5.232 Å, c = 5.290 Å, β = 99.2°, as DFT relaxed it."], "structure_relaxed_by_PET_MAD": {"cell_angstrom": [[4.184, 6.743, 0.0], [-10.472, 6.743, 0.0], [0.0, 0.0, 27.488]], "elements": ["O", "O", "O", "O", "O", "O", "O", "O", "Zr", "Zr", "Zr", "Zr", "Zr", "Zr", "Zr", "Zr", "O", "O", "O", "O", "O", "O", "O", "O", "O", "O", "O", "O", "O", "O", "O", "O", "Zr", "Zr", "Zr", "Zr", "Zr", "Zr", "Zr", "Zr", "O", "O", "O", "O", "O", "O", "O", "O", "O", "O", "O", "O", "O", "O", "O", "O", "Zr", "Zr", "Zr", "Zr", "Zr", "Zr", "Zr", "Zr", "O", "O", "O", "O", "O", "O", "O", "O", "Ti", "Ti", "Ti", "Ti", "Ti", "Ti", "Ti", "Ti", "Ti", "Ti", "Ti", "Ti", "N", "N", "N", "N", "N", "N", "N", "N", "N", "N", "N", "N", "Ti", "Ti", "Ti", "Ti", "Ti", "Ti", "Ti", "Ti", "Ti", "Ti", "Ti", "Ti", "N", "N", "N", "N", "N", "N", "N", "N", "N", "N", "N", "N", "Ti", "Ti", "Ti", "Ti", "Ti", "Ti", "Ti", "Ti", "Ti", "Ti", "Ti", "Ti", "N", "N", "N", "N", "N", "N", "N", "N", "N", "N", "N", "N", "Ti", "Ti", "Ti", "Ti", "Ti", "Ti", "Ti", "Ti", "Ti", "Ti", "Ti", "Ti", "N", "N", "N", "N", "N", "N", "N", "N", "N", "N", "N", "N"], "positions_angstrom": [[-7.151, 10.31, 5.5], [-4.007, 3.567, 5.5], [-1.075, 2.902, 5.769], [-4.219, 9.646, 5.769], [1.007, 5.459, 5.839], [-6.321, 5.459, 5.839], [-2.502, 6.27, 6.024], [-5.646, 13.013, 6.024], [2.987, 5.273, 6.437], [-4.341, 5.273, 6.437], [-0.751, 4.881, 6.503], [-3.895, 11.625, 6.503], [-6.126, 9.055, 6.693], [-2.982, 2.312, 6.693], [0.361, 1.599, 6.773], [-2.783, 8.342, 6.773], [-4.689, 7.441, 7.093], [2.639, 7.441, 7.093], [-8.041, 8.318, 7.156], [-0.713, 8.318, 7.156], [-5.846, 10.86, 7.619], [-2.702, 4.116, 7.619], [0.308, 3.471, 7.751], [-2.835, 10.215, 7.751], [-0.534, 5.826, 8.326], [-7.862, 5.826, 8.326], [2.45, 5.175, 8.499], [-4.878, 5.175, 8.499], [0.43, 0.945, 8.73], [-2.714, 7.689, 8.73], [-6.108, 8.602, 8.908], [1.22, 8.602, 8.908], [-8.02, 7.625, 9.282], [-0.692, 7.625, 9.282], [-4.595, 7.146, 9.359], [2.733, 7.146, 9.359], [0.571, 4.445, 9.516], [-6.757, 4.445, 9.516], [-6.472, 10.69, 9.606], [-3.319, 3.999, 9.618], [-8.319, 9.724, 10.014], [-0.986, 9.732, 10.016], [-1.296, 3.908, 10.201], [-4.464, 10.645, 10.218], [0.88, 6.392, 10.394], [-6.47, 6.409, 10.393], [-6.69, 12.472, 10.61], [-3.422, 5.824, 10.542], [-4.212, 8.144, 11.188], [-1.215, 1.371, 11.177], [-8.702, 7.488, 11.277], [-1.228, 7.486, 11.338], [-6.47, 9.871, 11.875], [-3.305, 3.508, 11.78], [0.682, 4.136, 11.816], [-2.46, 10.858, 11.851], [-1.274, 3.25, 12.146], [-4.391, 9.939, 12.15], [-8.417, 9.288, 12.199], [-0.951, 9.342, 12.178], [-3.183, 6.674, 12.412], [4.055, 6.692, 12.366], [0.389, 6.34, 12.431], [-7.023, 6.209, 12.388], [-1.406, 5.397, 13.054], [-4.736, 11.99, 12.716], [2.282, 6.082, 13.136], [-5.018, 6.173, 12.958], [0.087, 2.0, 13.19], [-2.684, 8.568, 13.24], [-7.613, 7.744, 13.516], [0.379, 8.225, 13.299], [-5.546, 10.528, 15.759], [-3.461, 13.926, 15.564], [-6.225, 13.302, 15.797], [-8.97, 12.714, 15.622], [-4.134, 16.688, 15.764], [-6.895, 16.073, 15.598], [-9.755, 15.502, 15.436], [-12.605, 15.029, 15.485], [-7.643, 18.886, 15.468], [-10.47, 18.364, 15.634], [-2.779, 11.081, 15.736], [-0.694, 14.438, 15.704], [-2.396, 15.599, 15.624], [-4.498, 12.217, 15.564], [-7.252, 11.615, 15.534], [-5.862, 17.782, 15.417], [-5.181, 14.993, 15.643], [-7.966, 14.412, 15.53], [-10.798, 13.822, 15.525], [-9.42, 20.043, 15.375], [-8.694, 17.194, 15.368], [-11.515, 16.691, 15.374], [-3.857, 9.417, 15.492], [-1.743, 12.757, 15.534], [-3.785, 9.361, 17.723], [-1.703, 12.742, 17.732], [-4.485, 12.203, 17.766], [-7.309, 11.635, 17.766], [-2.404, 15.551, 17.774], [-5.206, 15.004, 17.772], [-8.019, 14.446, 17.715], [-10.801, 13.858, 17.653], [-5.929, 17.814, 17.679], [-8.701, 17.228, 17.613], [-11.478, 16.654, 17.653], [-9.378, 20.04, 17.636], [-5.541, 10.507, 17.749], [-3.448, 13.878, 17.715], [-6.249, 13.314, 17.771], [-9.05, 12.746, 17.697], [-4.158, 16.689, 17.75], [-6.957, 16.12, 17.682], [-9.749, 15.545, 17.633], [-12.529, 14.982, 17.648], [-7.657, 18.914, 17.637], [-10.434, 18.351, 17.682], [-2.75, 11.056, 17.739], [-0.657, 14.428, 17.723], [-5.549, 10.498, 19.875], [-3.457, 13.87, 19.875], [-6.248, 13.308, 19.875], [-9.04, 12.746, 19.875], [-4.156, 16.679, 19.875], [-6.948, 16.118, 19.875], [-9.739, 15.556, 19.875], [-12.53, 14.994, 19.875], [-7.647, 18.927, 19.875], [-10.438, 18.365, 19.875], [-2.758, 11.06, 19.875], [-0.666, 14.432, 19.875], [-2.411, 15.556, 19.875], [-4.503, 12.184, 19.875], [-7.294, 11.622, 19.875], [-5.902, 17.803, 19.875], [-5.202, 14.994, 19.875], [-7.994, 14.432, 19.875], [-10.785, 13.87, 19.875], [-9.392, 20.051, 19.875], [-8.693, 17.241, 19.875], [-11.484, 16.679, 19.875], [-3.804, 9.374, 19.875], [-1.712, 12.746, 19.875], [-3.804, 9.374, 21.988], [-1.712, 12.746, 21.988], [-4.503, 12.184, 21.988], [-7.294, 11.622, 21.988], [-2.411, 15.556, 21.988], [-5.202, 14.994, 21.988], [-7.994, 14.432, 21.988], [-10.785, 13.87, 21.988], [-5.902, 17.803, 21.988], [-8.693, 17.241, 21.988], [-11.484, 16.679, 21.988], [-9.392, 20.051, 21.988], [-5.549, 10.498, 21.988], [-3.457, 13.87, 21.988], [-6.248, 13.308, 21.988], [-9.04, 12.746, 21.988], [-4.156, 16.679, 21.988], [-6.948, 16.118, 21.988], [-9.739, 15.556, 21.988], [-12.53, 14.994, 21.988], [-7.647, 18.927, 21.988], [-10.438, 18.365, 21.988], [-2.758, 11.06, 21.988], [-0.666, 14.432, 21.988]]}, "structure_relaxed_by_DFT": {"cell_angstrom": [[4.184, 6.743, 0.0], [-10.472, 6.743, 0.0], [0.0, 0.0, 27.488]], "elements": ["O", "O", "O", "O", "O", "O", "O", "O", "Zr", "Zr", "Zr", "Zr", "Zr", "Zr", "Zr", "Zr", "O", "O", "O", "O", "O", "O", "O", "O", "O", "O", "O", "O", "O", "O", "O", "O", "Zr", "Zr", "Zr", "Zr", "Zr", "Zr", "Zr", "Zr", "O", "O", "O", "O", "O", "O", "O", "O", "O", "O", "O", "O", "O", "O", "O", "O", "Zr", "Zr", "Zr", "Zr", "Zr", "Zr", "Zr", "Zr", "O", "O", "O", "O", "O", "O", "O", "O", "Ti", "Ti", "Ti", "Ti", "Ti", "Ti", "Ti", "Ti", "Ti", "Ti", "Ti", "Ti", "N", "N", "N", "N", "N", "N", "N", "N", "N", "N", "N", "N", "Ti", "Ti", "Ti", "Ti", "Ti", "Ti", "Ti", "Ti", "Ti", "Ti", "Ti", "Ti", "N", "N", "N", "N", "N", "N", "N", "N", "N", "N", "N", "N", "Ti", "Ti", "Ti", "Ti", "Ti", "Ti", "Ti", "Ti", "Ti", "Ti", "Ti", "Ti", "N", "N", "N", "N", "N", "N", "N", "N", "N", "N", "N", "N", "Ti", "Ti", "Ti", "Ti", "Ti", "Ti", "Ti", "Ti", "Ti", "Ti", "Ti", "Ti", "N", "N", "N", "N", "N", "N", "N", "N", "N", "N", "N", "N"], "positions_angstrom": [[-7.151, 10.31, 5.5], [-4.007, 3.567, 5.5], [-1.075, 2.902, 5.769], [-4.219, 9.646, 5.769], [1.007, 5.459, 5.839], [-6.321, 5.459, 5.839], [-2.502, 6.27, 6.024], [-5.646, 13.013, 6.024], [2.987, 5.273, 6.437], [-4.341, 5.273, 6.437], [-0.751, 4.881, 6.503], [-3.895, 11.625, 6.503], [-6.126, 9.055, 6.693], [-2.982, 2.312, 6.693], [0.361, 1.599, 6.773], [-2.783, 8.342, 6.773], [-4.689, 7.441, 7.093], [2.639, 7.441, 7.093], [-8.041, 8.318, 7.156], [-0.713, 8.318, 7.156], [-5.846, 10.86, 7.619], [-2.702, 4.116, 7.619], [0.308, 3.471, 7.751], [-2.835, 10.215, 7.751], [-0.534, 5.826, 8.326], [-7.862, 5.826, 8.326], [2.45, 5.175, 8.499], [-4.878, 5.175, 8.499], [0.43, 0.945, 8.73], [-2.714, 7.689, 8.73], [-6.108, 8.602, 8.908], [1.22, 8.602, 8.908], [-8.02, 7.625, 9.282], [-0.692, 7.625, 9.282], [-4.595, 7.146, 9.359], [2.733, 7.146, 9.359], [0.571, 4.445, 9.516], [-6.757, 4.445, 9.516], [-6.466, 10.689, 9.651], [-3.313, 4.009, 9.642], [-8.341, 9.737, 9.956], [-0.98, 9.733, 9.999], [-1.302, 3.905, 10.163], [-4.45, 10.638, 10.17], [0.882, 6.392, 10.36], [-6.464, 6.397, 10.363], [-6.718, 12.471, 10.604], [-3.392, 5.84, 10.501], [-4.246, 8.114, 11.191], [-1.208, 1.386, 11.145], [-8.702, 7.508, 11.264], [-1.201, 7.494, 11.312], [-6.453, 9.847, 11.725], [-3.314, 3.564, 11.751], [0.655, 4.125, 11.781], [-2.476, 10.823, 11.793], [-1.286, 3.247, 12.141], [-4.386, 9.926, 12.179], [-8.361, 9.338, 12.235], [-0.937, 9.357, 12.186], [-3.183, 6.653, 12.415], [4.077, 6.715, 12.372], [0.393, 6.334, 12.404], [-7.029, 6.164, 12.37], [-1.414, 5.399, 12.99], [-4.757, 11.993, 12.639], [2.26, 6.078, 13.118], [-4.995, 6.056, 12.93], [0.006, 2.013, 13.218], [-2.657, 8.535, 13.176], [-7.562, 7.718, 13.45], [0.484, 8.243, 13.172], [-5.541, 10.501, 15.497], [-3.449, 13.902, 15.39], [-6.194, 13.273, 15.61], [-8.913, 12.683, 15.371], [-4.109, 16.672, 15.514], [-6.848, 16.03, 15.314], [-9.716, 15.471, 15.238], [-12.592, 15.013, 15.296], [-7.604, 18.85, 15.232], [-10.454, 18.351, 15.368], [-2.772, 11.068, 15.495], [-0.683, 14.418, 15.501], [-2.372, 15.558, 15.532], [-4.48, 12.19, 15.473], [-7.225, 11.594, 15.413], [-5.842, 17.763, 15.274], [-5.149, 14.964, 15.529], [-7.945, 14.394, 15.424], [-10.78, 13.807, 15.327], [-9.402, 20.026, 15.169], [-8.668, 17.169, 15.134], [-11.496, 16.672, 15.133], [-3.83, 9.386, 15.355], [-1.726, 12.744, 15.43], [-3.763, 9.336, 17.528], [-1.676, 12.72, 17.547], [-4.461, 12.172, 17.599], [-7.293, 11.607, 17.586], [-2.384, 15.53, 17.594], [-5.182, 14.993, 17.604], [-8.003, 14.436, 17.534], [-10.774, 13.833, 17.408], [-5.905, 17.792, 17.473], [-8.674, 17.213, 17.336], [-11.443, 16.634, 17.415], [-9.352, 20.015, 17.4], [-5.52, 10.481, 17.556], [-3.428, 13.854, 17.577], [-6.23, 13.294, 17.598], [-9.03, 12.729, 17.531], [-4.139, 16.671, 17.569], [-6.936, 16.104, 17.508], [-9.728, 15.53, 17.472], [-12.503, 14.96, 17.496], [-7.634, 18.895, 17.464], [-10.408, 18.331, 17.484], [-2.724, 11.031, 17.538], [-0.629, 14.403, 17.563], [-5.528, 10.478, 19.722], [-3.436, 13.849, 19.722], [-6.227, 13.287, 19.722], [-9.018, 12.725, 19.722], [-4.135, 16.659, 19.722], [-6.926, 16.097, 19.722], [-9.718, 15.535, 19.722], [-12.509, 14.973, 19.722], [-7.626, 18.907, 19.722], [-10.417, 18.345, 19.722], [-2.736, 11.04, 19.722], [-0.644, 14.411, 19.722], [-2.39, 15.535, 19.722], [-4.482, 12.163, 19.722], [-7.273, 11.602, 19.722], [-5.88, 17.783, 19.722], [-5.181, 14.973, 19.722], [-7.972, 14.411, 19.722], [-10.764, 13.849, 19.722], [-9.371, 20.031, 19.722], [-8.672, 17.221, 19.722], [-11.463, 16.659, 19.722], [-3.782, 9.354, 19.722], [-1.69, 12.725, 19.722], [-3.782, 9.354, 21.834], [-1.69, 12.725, 21.834], [-4.482, 12.163, 21.834], [-7.273, 11.602, 21.834], [-2.39, 15.535, 21.834], [-5.181, 14.973, 21.834], [-7.972, 14.411, 21.834], [-10.764, 13.849, 21.834], [-5.88, 17.783, 21.834], [-8.672, 17.221, 21.834], [-11.463, 16.659, 21.834], [-9.371, 20.031, 21.834], [-5.528, 10.478, 21.834], [-3.436, 13.849, 21.834], [-6.227, 13.287, 21.834], [-9.018, 12.725, 21.834], [-4.135, 16.659, 21.834], [-6.926, 16.097, 21.834], [-9.718, 15.535, 21.834], [-12.509, 14.973, 21.834], [-7.626, 18.907, 21.834], [-10.417, 18.345, 21.834], [-2.736, 11.04, 21.834], [-0.644, 14.411, 21.834]]}, "run_times": ["search of a film's placings with PET-MAD (168 atoms): 107 s on 16 vCPUs (AMD EPYC).", "r²SCAN+rVV10 relaxation of a slab, 5 runs (72 to 168 atoms): 54 to 516 s each on 16 vCPUs (AMD EPYC).", "r²SCAN+rVV10 levels of a slab (168 atoms): 120 s on 16 vCPUs (Intel Xeon)."]}